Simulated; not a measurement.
{"formula": "Ba2Ag3Sn5", "space_group": "P-4m2", "property": "orbital make-up of the electronic states", "method": {"name": "r²SCAN, with Löwdin's projections of the states", "program": "our DFT code", "known_error": "In our tests on 61 crystals, our DFT code and VASP agreed within 0.05 eV on a centre and 1 point on a share nine times in ten, but another choice of orbitals often changes a share by 10 to 60% of itself, and typically moves a centre by 0.1 eV, or by 0.3 for an early metal's d and 0.7 for a metal's p."}, "notes": ["Our DFT code projects the states on free atoms' orbitals, made orthogonal by Löwdin's method, and our own script averages over energy, so counts and shares are approximate.", "A shell's centre is the mean energy of the middle 80% of its filled states, over all its element's atoms, and its marks are the means around their 10% and 90% points. Its count includes its share of the bonds, so a formally empty shell has one too.", "Energies are from the Fermi level, and states are counted down to −12 eV, or −17 for Ba 5p, Sn 5s and Sn 5p. A shell may have gaps between its marks, so its centre is a mean and needn't be a level. Weight in a distant band can pull a mark far out, and the centre too.", "Densities of states are of both spins, and are converged to about 5%, except beside narrow peaks and in dips. Those at the Fermi level are averaged over about 0.1 eV, so beside a steep edge they take in its tail.", "The rest of the states lies in shells that aren't named, such as most elements' outer s, or in no orbital, as between the atoms. Most metals' empty p shells aren't projected on, so their neighbours' counts and shares take in part of that weight.", "The empty d shell of Ba is projected on for the shares, and not for the counts.", "The d shell of Ba is wide enough to take in part of the neighbours' states, so its weight at the Fermi level can be too high.", "These states are calculated without spin–orbit coupling, which would split Ba 5p and Sn 5p."], "structure": {"cell": {"a": 5.12, "c": 11.011}, "sites": [["Ba", "2g", 0, 0.5, 0.2328], ["Ag", "1a", 0, 0, 0], ["Ag", "2g", 0, 0.5, 0.8948], ["Sn", "1b", 0.5, 0.5, 0], ["Sn", "1c", 0.5, 0.5, 0.5], ["Sn", "1d", 0, 0, 0.5], ["Sn", "2g", 0, 0.5, 0.6434]], "relaxed_in": "r²SCAN", "starting_structure": "a calculated one from the Alexandria database"}, "values": {"filled_shells": {"Ba 5p": {"electrons_per_atom": 6.0, "centre_eV": -14.34, "lower_mark_eV": -14.4, "upper_mark_eV": -14.3}, "Ag 4d": {"electrons_per_atom": 9.9, "centre_eV": -4.98, "lower_mark_eV": -5.7, "upper_mark_eV": -4.0}, "Sn 5s": {"electrons_per_atom": 1.6, "centre_eV": -7.25, "lower_mark_eV": -10.0, "upper_mark_eV": -2.4}, "Sn 5p": {"electrons_per_atom": 2.9, "centre_eV": -2.89, "lower_mark_eV": -7.4, "upper_mark_eV": -0.6}}, "states_at_the_fermi_level_per_eV_per_atom": 0.31, "mean_states_per_eV_per_atom_in_ranges_from_the_fermi_level": {"−1.5 to 0 eV": 0.39, "−0.3 to 0 eV": 0.33, "0 to 0.3 eV": 0.33, "0 to 1.5 eV": 0.49}, "shares_at_the_fermi_level_percent": {"Sn 5p": 50, "Ba 5d": 23, "Sn 5s": 9, "Ag 4d": 3, "the rest": 14}, "states_at_the_fermi_level_per_eV_per_atom_of_its_element": {"Ba 5d": 0.36, "Ag 4d": 0.033, "Sn 5s": 0.059, "Sn 5p": 0.32}}, "ground_state": {"method": "r²SCAN", "program": "our DFT code", "energy_above_hull_meV_per_atom": 87, "magnetic_order": "none"}, "notes_on_the_results": {"notes": ["Within 1.5 eV of the Fermi level the density of states, per eV and atom and averaged over about 0.1 eV, is highest (0.80) at +1.40 eV. Within 1.5 eV of the Fermi level it is lowest (0.31) at −0.70 eV.", "The remaining notes are on the crystal's structure and ground state.", "Another structure of this formula, one from Alexandria in space group Ibam, lies 86 meV per atom below the crystal."]}, "run_times": {"this_property": ["Our DFT code, r²SCAN single point with density of states, 2 runs (10 atoms, 196 k-points, 1,014-point k-mesh for the density of states): 52 to 74 s each on 16 vCPUs (Intel Xeon).", "Of these, the runs added for the analysis of the shells (methods run: r²SCAN) used 20 vCPU-minutes.", "Of these, the runs added for the analysis of the Fermi level (methods run: r²SCAN) used 14 vCPU-minutes.", "A calculation may also rest on runs that weren't added for it."]}}